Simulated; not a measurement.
{"material": "amorphous SiO₂/largely crystalline HfO₂ with an oxide layer of 75% Hg and 25% Ta", "family": "dipole layers between amorphous silica and largely crystalline hafnia", "design": {"dopant": "Hg", "codopant": "Ta", "share": 25}, "added_cations_1e14_per_cm2": {"Hg": 5.44, "Ta": 1.81}, "method": "Learned potentials made this structure. NEP89 quenched the two films, and PET-MAD relaxed them, and then, with every mass set to 25 u, melted the middle of the stack at 5000 K, held it at 3200 K for 4.5 ps, cooled it to 1400 K in 9 ps and then to 100 K, and relaxed it. r²SCAN at 500 eV (PAW, Γ point, dipole correction) then relaxed it for up to 12 steps, towards 0.12 eV/Å. Atoms tagged 0 stayed where the potentials put them, and those tagged 2 moved as one body. The undoped stacks' and crystalline oxides' values were calculated beforehand in the DFT code, with the same PAW files. A threshold shift is the vacuum step of a blank, which is the same stack with a layer of HfO₂, less this stack's.", "check_against_measurements": "This method missed its check: for six elements, differences between mean shifts were 0.32 V off, where 0.25 was allowed and predicting no change gives 0.44. That supports a large change's direction, and not its size. The other quantities are unchecked. No measured shift was compared for Hg.", "limits": "There is no silicon channel, gate metal or fixed charge, and the layer was put at the interface by hand. The potentials have no explicit long-range electrostatics. PET-MAD's energies favour large dipoles more than r²SCAN's do, so it probably exaggerates differences between layers. The slab's free faces can set its gap. The melt's height is fixed by an assumed volume for each oxide, which the added thickness mostly repeats.", "note": "This is one small glass. Its step scatters from glass to glass by 0.6 to 1.2 V, depending on the layer, so only the mean of many is a prediction. A state's shares are as the DFT code divides it among the atoms, and another division would give other shares.", "zero_of_the_shifts": "The blank only adds HfO₂ to HfO₂, which should shift nothing, yet its vacuum step lies 0.26 ± 0.05 V from that of the stack with no layer, for an unknown cause. So the zero of these shifts is unsure by about that much, and those from the blank were mostly more negative than the measured ones.", "r2SCAN": {"vacuum_step_hafnia_less_silica_eV": -0.726, "slab_gap_eV": 2.623, "highest_filled_state_shares": {"O": 0.95, "Si": 0.0, "Hf": 0.05, "Hg": 0.0, "Ta": 0.0}, "lowest_empty_state_shares": {"O": 0.5, "Si": 0.01, "Hf": 0.02, "Hg": 0.44, "Ta": 0.03}, "threshold_shift_V": -1.065, "largest_force_left_eV_per_angstrom": 0.691, "dopants": {"Hg": {"effective_coordination_number": 2.03, "oxygen_bond_angstrom": 2.009, "share_of_its_oxygens_on_Si": 0.1, "share_of_its_oxygens_on_Hf": 0.5}, "Ta": {"effective_coordination_number": 5.0, "oxygen_bond_angstrom": 1.943, "share_of_its_oxygens_on_Si": 0.09, "share_of_its_oxygens_on_Hf": 0.64}}, "Si_O_Si_bridges": 45, "oxygens_on_one_Si": 6, "O_O_bonds": 0}, "structure_from_the_learned_potentials": {"cell_angstrom": [10.5, 10.5, 29.0], "elements": "O O Si O Si O Si O O O O Si O Si O O Si O O O O O O Si O O O O Si O O O Si Si Si O O Si O O Si O Si O O Si Si O O Si O Si Si O Si Si O O O O O O O O O O O Si O O Si Si Hf O O Hf O Hf Hf O O O O O O Hf O Hf O O O O O Hf Hf O Hf Hf O O Hf Hf O O Hf Hf Hf O O Hf O Hf O O O O O O Hf Hf O O O Hf O Hf O O O O O O O O O O O O Hf O O O Hf Hf O O Hg Hg O O O Hg Hg O Ta O O O Hg O O Ta Hg", "tags": "1110001100010010101011111100111101111010010011000101000010111001101101012222221122122222112122221221112112112121112222121212112111211111211211211111111111111111111", "positions_angstrom": [[6.934, 2.367, 10.228], [3.5, 5.783, 9.684], [0.697, 6.279, 10.711], [10.055, 2.446, 8.812], [4.059, 4.326, 5.862], [10.076, 6.903, 7.654], [3.532, 6.612, 11.128], [9.432, 4.649, 14.257], [9.13, 8.247, 5.776], [6.52, 6.773, 7.617], [8.006, 0.011, 5.708], [4.835, 9.222, 10.384], [5.602, 4.932, 5.797], [1.937, 6.441, 5.554], [1.17, 7.394, 9.605], [5.473, 0.71, 6.445], [6.322, 5.594, 11.759], [7.048, 4.171, 7.849], [7.217, 6.939, 11.873], [9.766, 10.467, 7.56], [8.633, 0.412, 9.955], [5.59, 7.975, 9.706], [3.938, 9.895, 9.224], [2.859, 0.596, 9.2], [4.815, 3.465, 9.282], [9.846, 6.759, 11.424], [3.003, 5.303, 5.016], [2.064, 6.485, 7.18], [9.316, 10.267, 12.549], [6.753, 4.613, 12.937], [2.146, 3.436, 9.186], [4.739, 5.906, 11.928], [3.913, 1.186, 6.289], [8.485, 7.583, 11.121], [6.43, 3.685, 9.354], [6.0, 10.333, 10.866], [2.013, 6.276, 11.697], [9.46, 9.825, 6.07], [6.692, 4.969, 10.303], [7.665, 1.368, 7.902], [1.809, 9.397, 5.812], [8.152, 7.744, 9.535], [6.841, 5.403, 6.794], [6.835, 9.361, 7.821], [8.727, 9.006, 11.763], [0.614, 3.324, 9.732], [6.793, 7.977, 8.676], [0.389, 10.054, 5.287], [3.007, 0.001, 5.579], [7.324, 0.888, 10.842], [3.948, 2.685, 5.57], [3.486, 4.335, 8.922], [1.074, 7.456, 8.015], [0.328, 6.162, 5.25], [9.141, 1.09, 8.577], [9.542, 6.713, 6.128], [2.917, 1.102, 10.833], [3.537, 4.511, 7.343], [2.869, 0.763, 14.331], [8.101, 0.894, 12.303], [0.241, 4.866, 10.031], [3.166, 1.264, 7.734], [1.465, 8.93, 7.375], [0.656, 2.471, 11.108], [3.791, 8.269, 11.274], [2.218, 7.992, 5.05], [0.351, 0.099, 12.01], [4.623, 4.823, 19.348], [8.254, 5.712, 6.014], [1.231, 0.355, 9.439], [6.946, 0.243, 6.951], [1.257, 0.967, 11.001], [9.85, 8.81, 23.546], [2.846, 2.312, 21.977], [8.095, 4.716, 23.973], [8.098, 0.902, 22.458], [9.844, 2.315, 21.974], [4.597, 0.902, 22.461], [6.416, 7.825, 19.766], [8.089, 1.221, 20.343], [2.846, 7.56, 21.961], [1.098, 9.954, 23.978], [7.852, 10.34, 16.449], [8.101, 9.959, 23.979], [9.848, 5.033, 22.158], [6.348, 8.811, 23.55], [6.346, 10.287, 22.169], [1.099, 6.148, 22.441], [1.117, 6.486, 20.355], [1.103, 1.219, 20.308], [4.594, 9.958, 23.984], [8.349, 4.702, 16.572], [9.853, 7.561, 21.958], [2.848, 3.566, 23.559], [6.347, 3.569, 23.554], [8.095, 2.273, 23.93], [2.765, 2.615, 19.872], [9.846, 3.567, 23.556], [9.849, 10.287, 22.162], [2.278, 1.734, 18.095], [8.07, 5.346, 18.477], [2.775, 8.002, 19.804], [4.599, 2.271, 23.934], [4.668, 6.266, 20.114], [6.45, 2.634, 19.9], [1.098, 0.901, 22.456], [10.274, 4.118, 16.064], [10.279, 3.868, 18.082], [1.097, 7.512, 23.917], [9.817, 7.85, 19.842], [1.098, 4.71, 23.974], [4.706, 10.439, 18.615], [9.468, 9.864, 14.1], [6.338, 9.333, 18.299], [6.348, 5.034, 22.153], [8.1, 7.518, 23.912], [6.343, 2.313, 21.974], [2.849, 5.031, 22.16], [0.971, 10.46, 18.552], [8.098, 6.151, 22.439], [2.864, 9.624, 18.477], [4.599, 4.715, 23.975], [4.269, 0.696, 16.679], [2.847, 8.809, 23.549], [8.079, 8.99, 20.109], [1.244, 5.371, 18.65], [1.093, 2.268, 23.931], [4.642, 8.842, 20.047], [4.474, 1.163, 20.21], [7.108, 3.018, 15.067], [6.35, 7.564, 21.96], [1.178, 5.411, 16.449], [7.201, 6.6, 14.982], [2.494, 6.917, 18.213], [3.992, 7.473, 14.51], [6.847, 6.817, 18.11], [4.601, 7.517, 23.912], [8.188, 3.72, 19.793], [9.937, 2.634, 19.806], [2.847, 10.285, 22.165], [1.018, 9.009, 20.076], [8.079, 6.424, 20.344], [4.598, 6.15, 22.439], [8.085, 10.441, 18.624], [1.156, 10.45, 16.502], [0.542, 2.356, 15.557], [3.429, 9.368, 14.373], [2.575, 6.502, 15.503], [9.776, 9.226, 18.266], [3.105, 3.239, 15.715], [6.011, 4.36, 18.617], [7.53, 8.433, 15.745], [0.602, 8.737, 15.238], [9.755, 1.255, 18.367], [2.486, 1.609, 16.013], [3.202, 4.405, 18.651], [9.87, 6.409, 18.427], [1.145, 3.799, 20.124], [5.72, 1.874, 15.867], [4.606, 3.619, 20.462], [6.414, 1.384, 18.383], [7.63, 4.804, 14.641], [9.405, 1.045, 15.705]]}, "structure_after_r2SCAN": {"cell_angstrom": [10.5, 10.5, 29.0], "elements": "O O Si O Si O Si O O O O Si O Si O O Si O O O O O O Si O O O O Si O O O Si Si Si O O Si O O Si O Si O O Si Si O O Si O Si Si O Si Si O O O O O O O O O O O Si O O Si Si Hf O O Hf O Hf Hf O O O O O O Hf O Hf O O O O O Hf Hf O Hf Hf O O Hf Hf O O Hf Hf Hf O O Hf O Hf O O O O O O Hf Hf O O O Hf O Hf O O O O O O O O O O O O Hf O O O Hf Hf O O Hg Hg O O O Hg Hg O Ta O O O Hg O O Ta Hg", "tags": "1110001100010010101011111100111101111010010011000101000010111001101101012222221122122222112122221221112112112121112222121212112111211111211211211111111111111111111", "positions_angstrom": [[6.902, 2.352, 10.194], [3.506, 5.794, 9.68], [0.692, 6.291, 10.706], [10.055, 2.446, 8.812], [4.059, 4.326, 5.862], [10.076, 6.903, 7.654], [3.538, 6.595, 11.132], [9.267, 4.781, 14.711], [9.13, 8.247, 5.776], [6.52, 6.773, 7.617], [8.006, 0.011, 5.708], [4.81, 9.198, 10.373], [5.602, 4.932, 5.797], [1.937, 6.441, 5.554], [1.16, 7.414, 9.606], [5.473, 0.71, 6.445], [6.352, 5.623, 11.884], [7.048, 4.171, 7.849], [7.192, 7.012, 11.87], [9.766, 10.467, 7.56], [8.627, 0.416, 9.951], [5.569, 7.969, 9.677], [3.886, 9.872, 9.232], [2.83, 0.588, 9.201], [4.824, 3.512, 9.302], [9.826, 6.741, 11.416], [3.003, 5.303, 5.016], [2.064, 6.485, 7.18], [9.264, 10.342, 12.512], [6.778, 4.854, 13.226], [2.15, 3.446, 9.182], [4.742, 5.903, 11.958], [3.913, 1.186, 6.289], [8.486, 7.606, 11.124], [6.437, 3.717, 9.386], [5.977, 10.32, 10.822], [2.011, 6.264, 11.684], [9.46, 9.825, 6.07], [6.736, 4.903, 10.459], [7.665, 1.368, 7.902], [1.809, 9.397, 5.812], [8.15, 7.762, 9.538], [6.841, 5.403, 6.794], [6.835, 9.361, 7.821], [8.799, 9.028, 11.745], [0.612, 3.349, 9.714], [6.793, 7.977, 8.676], [0.389, 10.054, 5.287], [3.007, 0.001, 5.579], [7.282, 0.884, 10.794], [3.948, 2.685, 5.57], [3.488, 4.348, 8.924], [1.074, 7.456, 8.015], [0.328, 6.162, 5.25], [9.141, 1.09, 8.577], [9.542, 6.713, 6.128], [2.896, 1.118, 10.833], [3.537, 4.511, 7.343], [2.499, 1.11, 15.028], [8.03, 0.92, 12.26], [0.244, 4.892, 9.989], [3.166, 1.264, 7.734], [1.465, 8.93, 7.375], [0.653, 2.514, 11.101], [3.791, 8.247, 11.276], [2.218, 7.992, 5.05], [0.329, 0.19, 12.068], [4.267, 5.11, 19.882], [8.254, 5.712, 6.014], [1.197, 0.365, 9.45], [6.946, 0.243, 6.951], [1.238, 1.005, 11.0], [9.472, 9.107, 24.099], [2.469, 2.61, 22.53], [7.718, 5.014, 24.526], [7.721, 1.2, 23.011], [9.467, 2.612, 22.528], [4.22, 1.2, 23.014], [6.038, 8.077, 20.308], [7.704, 1.518, 20.889], [2.469, 7.857, 22.514], [0.72, 10.252, 24.531], [7.298, 10.532, 16.972], [7.724, 10.256, 24.532], [9.471, 5.33, 22.711], [5.971, 9.108, 24.103], [5.969, 10.584, 22.722], [0.722, 6.445, 22.994], [0.743, 6.802, 20.902], [0.726, 1.519, 20.863], [4.217, 10.255, 24.537], [8.193, 5.014, 16.996], [9.476, 7.858, 22.511], [2.471, 3.863, 24.112], [5.97, 3.866, 24.107], [7.718, 2.57, 24.483], [2.392, 2.935, 20.455], [9.469, 3.864, 24.11], [9.472, 10.584, 22.715], [1.771, 2.05, 18.657], [7.729, 5.633, 18.909], [2.412, 8.334, 20.418], [4.222, 2.568, 24.487], [4.329, 6.547, 20.659], [6.108, 2.943, 20.452], [0.72, 1.199, 23.01], [10.217, 4.432, 16.506], [10.091, 4.114, 18.524], [0.72, 7.809, 24.47], [9.42, 8.113, 20.413], [0.721, 5.008, 24.527], [4.338, 10.745, 19.218], [9.237, 9.996, 14.084], [5.947, 9.609, 18.863], [5.97, 5.331, 22.706], [7.723, 7.815, 24.465], [5.966, 2.61, 22.527], [2.472, 5.328, 22.713], [0.56, 10.718, 19.181], [7.721, 6.448, 22.992], [2.49, 9.968, 19.105], [4.222, 5.012, 24.528], [3.805, 1.286, 17.362], [2.47, 9.106, 24.102], [7.681, 9.275, 20.684], [0.891, 5.702, 19.191], [0.716, 2.565, 24.484], [4.29, 9.151, 20.636], [4.096, 1.474, 20.767], [6.581, 3.452, 15.55], [5.972, 7.861, 22.513], [0.765, 6.04, 17.007], [6.909, 6.799, 15.371], [2.217, 7.221, 18.84], [4.02, 7.969, 15.584], [6.525, 7.131, 18.572], [4.224, 7.814, 24.465], [7.862, 4.002, 20.222], [9.604, 2.948, 20.318], [2.47, 10.582, 22.718], [0.612, 9.313, 20.664], [7.674, 6.702, 20.857], [4.221, 6.447, 22.992], [7.689, 10.707, 19.224], [0.979, 10.593, 17.102], [-0.115, 2.387, 16.079], [3.386, 9.803, 15.263], [2.41, 6.969, 16.285], [9.378, 9.507, 18.832], [1.889, 3.71, 16.244], [5.653, 4.658, 19.14], [7.019, 8.579, 16.326], [0.181, 9.991, 15.39], [9.367, 1.522, 18.914], [1.915, 1.927, 16.67], [2.85, 4.674, 19.18], [9.5, 6.666, 19.014], [0.776, 4.12, 20.69], [5.219, 2.407, 16.493], [4.252, 3.927, 21.014], [6.047, 1.676, 18.937], [7.454, 5.055, 15.042], [8.607, 1.426, 16.336]]}, "run_times": ["melt and quench of 2 cells with the learned potential PET-MAD, 64 runs (163 atoms): 2,090 to 4,747 s each on 4 vCPUs (AMD EPYC, Intel Xeon).", "r²SCAN relaxation, 121 runs (163 atoms): 178 to 1,068 s each on 16 vCPUs (AMD EPYC, Intel Xeon).", "HSE06 single point, 3 runs (163 atoms): 569 to 988 s each on 16 vCPUs (AMD EPYC, Intel Xeon)."]}